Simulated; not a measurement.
{"material": "amorphous SiO₂/largely crystalline HfO₂ with an oxide layer of Tl, at 10.9×10¹⁴ cations/cm²", "family": "thinner and thicker dipole layers between amorphous silica and largely crystalline hafnia", "design": {"dopant": "Tl", "codopant": null, "share": 50, "cations": 12}, "added_cations_1e14_per_cm2": {"Tl": 10.88}, "method": "Learned potentials made this structure. NEP89 quenched the two films, and PET-MAD relaxed them, and then, with every mass set to 25 u, melted the middle of the stack at 5000 K, held it at 3200 K for 4.5 ps, cooled it to 1400 K in 9 ps and then to 100 K, and relaxed it. r²SCAN at 500 eV (PAW, Γ point, dipole correction) then relaxed it for up to 12 steps, towards 0.12 eV/Å. Atoms tagged 0 stayed where the potentials put them, and those tagged 2 moved as one body. The undoped stacks' and crystalline oxides' values were calculated beforehand in the DFT code, with the same PAW files. A threshold shift is the vacuum step of a blank, which is the same stack with a layer of HfO₂, less this stack's. The blank's layer has as many cations as this one. What HSE06 adds to the blank is taken from a blank with eight. No cell was tested for whether bonds still join the silica to the hafnia.", "check_against_measurements": "At this dose the method failed its check. With La, Al and Y, mean shifts from the blank were 0.37 V off, where predicting no shift gives 0.29, though the three came out in the measured order. From the stack with no layer, which wasn't the check's zero, they were 0.20 V off. The measured values were interpolated or scaled from other doses, and the other elements and quantities are unchecked at this one. No measured shift was compared for Tl.", "limits": "There is no silicon channel, gate metal or fixed charge, and the layer was put at the interface by hand. The potentials have no explicit long-range electrostatics. PET-MAD's energies favour large dipoles more than r²SCAN's do, so it probably exaggerates differences between layers. The slab's free faces can set its gap. The melt's height is fixed by an assumed volume for each oxide, which the added thickness mostly repeats.", "note": "This is one small glass. Its step scatters from glass to glass by 0.6 to 1.2 V, depending on the layer, so only the mean of many is a prediction. A state's shares are as the DFT code divides it among the atoms, and another division would give other shares.", "zero_of_the_shifts": "The blank only adds HfO₂ to HfO₂, which should shift nothing, yet its vacuum step lies 0.41 ± 0.05 V from that of the stack with no layer, for an unknown cause. So the zero of these shifts is unsure by about that much, and those from the blank were mostly more negative than the measured ones.", "threshold_shift_of_all_cells_V": {"mean": -1.462, "standard_error": 0.076, "cells": 119, "mean_from_the_stack_with_no_layer": -1.042}, "r2SCAN": {"vacuum_step_hafnia_less_silica_eV": -0.099, "slab_gap_eV": 2.973, "highest_filled_state_shares": {"O": 0.64, "Si": 0.02, "Hf": 0.01, "Tl": 0.33}, "lowest_empty_state_shares": {"O": 0.3, "Si": 0.02, "Hf": 0.02, "Tl": 0.66}, "threshold_shift_V": -1.24, "largest_force_left_eV_per_angstrom": 0.276, "dopants": {"Tl": {"effective_coordination_number": 2.79, "oxygen_bond_angstrom": 2.562, "share_of_its_oxygens_on_Si": 0.52, "share_of_its_oxygens_on_Hf": 0.48}}, "Si_O_Si_bridges": 45, "oxygens_on_one_Si": 6, "O_O_bonds": 0}, "structure_from_the_learned_potentials": {"cell_angstrom": [10.5, 10.5, 30.0], "elements": "O O O O O O O O O O Si O O Si O Si O Si Si Si O O Si O Si Si O O O O O O O O O Si Si Si Si O O O O Si Si Si Si O O O O O O Si O Si Si Si O Si Si O O O Si O O O O O O O Hf O O Hf O O O Hf Hf O Hf O Hf Hf Hf Hf O Hf O O Hf O O O Hf Hf Hf O O O O O O O O O O O O Hf Hf O Hf Hf O O O Hf O O Hf O O O O O Hf O O O O O O Hf O O Hf O O O O Hf Tl O O Tl Tl Tl Tl O Tl O Tl Tl Tl Tl Tl O Tl O", "tags": "000000101001100110010111001110000001011111110011010100101011101010111111111211222211112211212122112222211112221211221211111121212122122122112222111111111111111111", "positions_angstrom": [[5.554, 1.892, 6.042], [6.562, 4.452, 5.534], [10.26, 9.547, 7.48], [0.335, 1.472, 8.598], [4.855, 10.169, 7.407], [3.696, 0.195, 5.066], [8.016, 7.826, 11.055], [0.95, 10.071, 5.153], [8.907, 10.009, 12.572], [6.982, 8.707, 7.508], [5.445, 3.518, 6.337], [7.685, 7.878, 13.629], [4.144, 0.122, 11.474], [2.313, 3.588, 5.97], [0.058, 5.784, 7.745], [3.727, 6.869, 9.437], [2.518, 0.098, 13.58], [0.138, 5.9, 6.131], [1.889, 1.726, 8.202], [4.178, 6.954, 12.65], [4.656, 7.613, 8.312], [9.09, 5.552, 9.94], [8.731, 1.179, 12.978], [6.609, 5.664, 10.022], [2.177, 0.62, 5.526], [10.296, 10.442, 8.808], [7.967, 5.569, 12.357], [2.073, 8.798, 11.729], [7.761, 3.292, 9.312], [8.821, 9.131, 5.449], [3.919, 3.954, 5.879], [5.776, 3.847, 7.926], [0.394, 7.495, 5.781], [2.238, 0.575, 7.135], [6.264, 9.827, 5.266], [5.683, 10.469, 10.968], [7.304, 8.705, 5.894], [3.256, 9.681, 12.521], [0.101, 5.694, 9.383], [6.457, 9.733, 12.17], [8.75, 0.526, 9.285], [3.364, 5.289, 9.12], [4.165, 6.958, 10.995], [2.613, 3.99, 9.914], [7.601, 5.665, 5.977], [6.919, 4.729, 8.73], [7.968, 1.815, 10.049], [4.212, 8.523, 13.13], [7.612, 5.646, 7.599], [2.485, 7.926, 9.23], [9.173, 5.46, 5.53], [7.451, 1.629, 13.834], [2.057, 3.175, 7.518], [10.387, 9.056, 5.937], [0.525, 9.627, 9.957], [5.102, 0.3, 5.923], [7.153, 6.305, 13.598], [5.566, 8.991, 8.272], [1.01, 4.423, 9.8], [1.408, 8.325, 10.342], [7.938, 6.201, 10.862], [7.103, 7.134, 5.44], [5.622, 6.311, 13.062], [1.957, 2.213, 5.104], [7.791, 8.86, 12.33], [1.336, 4.87, 5.62], [5.762, 9.416, 9.771], [3.038, 6.197, 13.439], [3.04, 3.991, 11.446], [0.512, 6.975, 10.35], [2.743, 2.314, 9.51], [6.42, 1.325, 10.458], [5.052, 2.818, 19.274], [6.735, 4.128, 19.217], [8.366, 6.962, 21.271], [1.338, 7.251, 23.401], [6.743, 1.603, 19.232], [1.54, 4.516, 20.486], [8.337, 5.886, 24.877], [10.088, 4.586, 24.506], [4.84, 2.002, 23.404], [4.84, 5.883, 24.874], [10.111, 5.576, 20.739], [8.333, 1.719, 21.312], [1.146, 2.844, 19.343], [8.344, 8.263, 19.732], [6.586, 9.835, 24.503], [6.59, 4.59, 24.504], [7.356, 5.614, 15.001], [6.579, 0.301, 20.812], [6.586, 8.362, 23.112], [1.31, 2.766, 17.396], [1.337, 2.001, 23.406], [1.279, 6.98, 21.219], [1.336, 8.691, 24.926], [8.336, 0.633, 24.881], [4.863, 8.278, 19.44], [10.11, 0.284, 20.825], [10.086, 9.837, 24.504], [3.089, 3.112, 23.12], [10.088, 3.112, 23.118], [8.335, 8.692, 24.924], [4.841, 3.443, 24.931], [3.103, 9.55, 19.168], [1.369, 9.739, 20.94], [4.885, 6.97, 21.238], [4.615, 4.511, 20.429], [4.834, 0.633, 24.876], [10.088, 8.362, 23.114], [3.088, 8.364, 23.114], [1.236, 1.741, 21.227], [8.337, 7.25, 23.399], [3.089, 5.754, 20.852], [10.005, 9.402, 19.242], [4.837, 7.251, 23.4], [3.089, 4.586, 24.506], [9.954, 1.618, 19.267], [1.338, 5.882, 24.875], [4.828, 8.159, 17.386], [6.541, 5.555, 20.728], [10.005, 6.903, 19.23], [9.936, 4.147, 19.22], [1.332, 8.287, 19.394], [3.108, 6.963, 19.293], [8.338, 3.443, 24.931], [8.34, 9.683, 21.166], [10.085, 5.834, 22.919], [8.331, 4.475, 21.15], [8.338, 2.0, 23.406], [4.947, 1.737, 21.206], [1.337, 3.44, 24.934], [3.08, 0.585, 22.92], [4.843, 2.684, 17.338], [3.088, 5.835, 22.92], [10.083, 0.584, 22.921], [3.098, 0.428, 20.764], [4.837, 8.691, 24.927], [6.585, 0.585, 22.92], [8.335, 3.003, 19.758], [4.825, 9.727, 20.955], [1.335, 0.632, 24.878], [6.589, 5.835, 22.916], [6.59, 3.113, 23.117], [3.086, 9.838, 24.504], [6.192, 0.896, 16.396], [1.441, 8.116, 17.394], [6.679, 9.404, 19.239], [8.442, 3.405, 15.287], [5.126, 3.413, 12.616], [3.035, 2.956, 15.795], [1.27, 1.701, 11.955], [6.661, 6.918, 19.289], [0.462, 9.455, 14.278], [8.736, 1.955, 11.49], [3.074, 9.86, 16.698], [10.289, 1.011, 16.752], [3.348, 6.397, 16.705], [7.053, 7.69, 16.657], [1.256, 4.904, 12.966], [3.085, 1.977, 19.424], [10.38, 6.344, 16.759], [10.106, 1.439, 13.781]]}, "structure_after_r2SCAN": {"cell_angstrom": [10.5, 10.5, 30.0], "elements": "O O O O O O O O O O Si O O Si O Si O Si Si Si O O Si O Si Si O O O O O O O O O Si Si Si Si O O O O Si Si Si Si O O O O O O Si O Si Si Si O Si Si O O O Si O O O O O O O Hf O O Hf O O O Hf Hf O Hf O Hf Hf Hf Hf O Hf O O Hf O O O Hf Hf Hf O O O O O O O O O O O O Hf Hf O Hf Hf O O O Hf O O Hf O O O O O Hf O O O O O O Hf O O Hf O O O O Hf Tl O O Tl Tl Tl Tl O Tl O Tl Tl Tl Tl Tl O Tl O", "tags": "000000101001100110010111001110000001011111110011010100101011101010111111111211222211112211212122112222211112221211221211111121212122122122112222111111111111111111", "positions_angstrom": [[5.554, 1.892, 6.042], [6.562, 4.452, 5.534], [10.26, 9.547, 7.48], [0.335, 1.472, 8.598], [4.855, 10.169, 7.407], [3.696, 0.195, 5.066], [8.055, 7.828, 11.034], [0.95, 10.071, 5.153], [8.995, 9.931, 12.624], [6.982, 8.707, 7.508], [5.445, 3.518, 6.337], [7.601, 7.834, 13.582], [4.208, 0.192, 11.506], [2.313, 3.588, 5.97], [0.058, 5.784, 7.745], [3.701, 6.84, 9.379], [2.541, -0.054, 13.612], [0.138, 5.9, 6.131], [1.889, 1.726, 8.202], [4.13, 6.927, 12.582], [4.656, 7.613, 8.312], [9.097, 5.552, 9.927], [8.821, 1.127, 12.976], [6.603, 5.685, 9.997], [2.177, 0.62, 5.526], [10.296, 10.442, 8.808], [7.907, 5.553, 12.31], [2.166, 8.82, 11.624], [7.773, 3.298, 9.32], [8.821, 9.131, 5.449], [3.919, 3.954, 5.879], [5.776, 3.847, 7.926], [0.394, 7.495, 5.781], [2.238, 0.575, 7.135], [6.264, 9.827, 5.266], [5.723, 10.477, 10.951], [7.304, 8.705, 5.894], [3.329, 9.669, 12.478], [0.111, 5.684, 9.382], [6.548, 9.78, 12.128], [8.747, 0.515, 9.245], [3.349, 5.267, 9.04], [4.134, 6.901, 10.934], [2.627, 3.984, 9.89], [7.601, 5.665, 5.977], [6.919, 4.729, 8.73], [7.991, 1.803, 10.029], [4.323, 8.505, 12.997], [7.612, 5.646, 7.599], [2.453, 7.889, 9.14], [9.173, 5.46, 5.53], [7.523, 1.506, 13.832], [2.057, 3.175, 7.518], [10.387, 9.056, 5.937], [0.512, 9.6, 9.943], [5.102, 0.3, 5.923], [7.075, 6.261, 13.545], [5.566, 8.991, 8.272], [1.016, 4.408, 9.792], [1.425, 8.31, 10.29], [7.939, 6.21, 10.833], [7.103, 7.134, 5.44], [5.524, 6.209, 13.064], [1.957, 2.213, 5.104], [7.831, 8.846, 12.322], [1.336, 4.87, 5.62], [5.73, 9.394, 9.78], [2.877, 6.351, 13.353], [3.1, 4.033, 11.404], [0.535, 6.957, 10.36], [2.759, 2.307, 9.496], [6.43, 1.319, 10.375], [6.386, 2.35, 18.869], [8.074, 3.656, 18.786], [9.704, 6.462, 20.831], [2.681, 6.748, 22.97], [8.063, 1.13, 18.82], [2.885, 4.028, 20.049], [9.68, 5.382, 24.445], [11.431, 4.083, 24.074], [6.183, 1.499, 22.972], [6.183, 5.379, 24.442], [11.448, 5.086, 20.313], [9.678, 1.221, 20.877], [2.483, 2.364, 18.919], [9.681, 7.784, 19.305], [7.929, 9.331, 24.072], [7.933, 4.086, 24.072], [7.328, 5.557, 14.935], [7.914, -0.19, 20.386], [7.929, 7.859, 22.68], [2.631, 2.354, 16.956], [2.68, 1.497, 22.974], [2.623, 6.487, 20.798], [2.679, 8.188, 24.495], [9.678, 0.13, 24.449], [6.176, 7.799, 19.032], [11.439, -0.199, 20.389], [11.428, 9.333, 24.072], [4.432, 2.608, 22.688], [11.431, 2.609, 22.686], [9.678, 8.188, 24.492], [6.184, 2.939, 24.499], [4.434, 9.076, 18.738], [2.704, 9.252, 20.519], [6.217, 6.48, 20.809], [5.952, 4.026, 20.005], [6.177, 0.13, 24.444], [11.431, 7.858, 22.682], [4.43, 7.86, 22.682], [2.59, 1.251, 20.786], [9.68, 6.747, 22.967], [4.425, 5.267, 20.429], [11.338, 8.92, 18.832], [6.18, 6.747, 22.968], [4.432, 4.083, 24.074], [11.304, 1.141, 18.833], [2.681, 5.378, 24.443], [6.15, 7.638, 16.982], [7.887, 5.073, 20.301], [11.359, 6.415, 18.813], [11.276, 3.668, 18.798], [2.662, 7.811, 18.99], [4.428, 6.482, 18.87], [9.681, 2.94, 24.499], [9.674, 9.188, 20.738], [11.428, 5.33, 22.487], [9.668, 3.976, 20.721], [9.681, 1.496, 22.974], [6.274, 1.252, 20.775], [2.68, 2.937, 24.502], [4.423, 0.081, 22.488], [6.221, 2.323, 16.903], [4.431, 5.332, 22.488], [11.426, 0.081, 22.489], [4.429, -0.052, 20.327], [6.18, 8.187, 24.496], [7.928, 0.081, 22.488], [9.673, 2.515, 19.334], [6.15, 9.246, 20.537], [2.678, 0.128, 24.446], [7.932, 5.331, 22.485], [7.933, 2.61, 22.685], [4.429, 9.334, 24.073], [7.344, 0.181, 16.056], [2.714, 7.676, 16.979], [8.001, 8.914, 18.831], [8.394, 3.339, 15.558], [5.337, 3.399, 12.288], [4.366, 2.46, 15.399], [1.34, 1.644, 12.049], [7.991, 6.427, 18.864], [0.684, 8.83, 14.132], [8.75, 1.877, 11.47], [4.29, 9.311, 16.229], [11.547, 0.751, 16.189], [4.717, 5.824, 16.347], [8.338, 7.213, 16.356], [1.221, 4.861, 12.889], [4.43, 1.492, 18.963], [11.795, 5.817, 16.383], [10.183, 1.458, 13.741]]}, "run_times": ["melt and quench of 2 cells with the learned potential PET-MAD, 64 runs (162 atoms): 2,665 to 5,609 s each on 4 vCPUs (AMD EPYC, Intel Xeon).", "r²SCAN relaxation, 119 runs (162 atoms): 107 to 829 s each on 16 vCPUs (AMD EPYC, Intel Xeon).", "HSE06 single point, 4 runs (162 atoms): 426 to 900 s each on 16 vCPUs (AMD EPYC, Intel Xeon)."]}